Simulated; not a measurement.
{"formula": "Cs2TlMgCl5", "space_group": "Immm", "property": "band gap", "method": {"name": "HSE06, without phonons or spin–orbit coupling, but for the values that name the coupling", "program": "dft", "known_error": "In our tests on ten halides of Tl or Pb, HSE06 without spin–orbit coupling missed the measured gap by 0.3 eV on average, either way."}, "notes": ["The change that spin–orbit coupling makes to the gap is from HSE06 made self-consistent with it.", "In our tests on five halides of Tl or Pb, HSE06's gap with the coupling was 0.4 to 1.0 eV narrower than the measured one.", "Coordinates of k are in the reciprocal axes of the conventional cell."], "values": {"band_gap_eV": 5.33, "gap_type": "indirect", "valence_top_at": "zone-boundary point k = (0, 0.5, 0.5)", "conduction_bottom_at": "zone-boundary point k = (0, 0, 1)", "least_direct_gap_eV": 5.39, "least_direct_gap_at": "zone-boundary point k = (0, 0, 1)", "band_gap_with_spin_orbit_eV": 5.11, "least_direct_gap_with_spin_orbit_eV": 5.14}, "structure": {"cell": {"a": 4.892, "b": 7.265, "c": 16.022}, "sites": [["Cs", "4i", 0, 0, 0.2896], ["Tl", "2b", 0, 0.5, 0.5], ["Mg", "2d", 0.5, 0, 0.5], ["Cl", "2c", 0.5, 0.5, 0], ["Cl", "8l", 0, 0.2512, 0.11]], "relaxed_in": "r²SCAN+rVV10", "starting_structure": "a calculated one from the Alexandria database"}, "ground_state": {"method": "r²SCAN+rVV10", "program": "dft", "energy_above_hull_meV_per_atom": 67, "band_gap_eV": 4.46, "band_gap_with_spin_orbit_eV": 4.25, "magnetic_order": "none"}, "run_times": {"this_property": ["HSE06 single point with band energies, 2 runs (9 atoms): 9 s (15 k-points, bands at 2 k-points) and 25 s (32 k-points, bands at 5 k-points) on 16 vCPUs (Intel Xeon).", "HSE06+SOC single point with band energies (9 atoms, 15 k-points, bands at 2 k-points): 91 s on 16 vCPUs (Intel Xeon).", "Together these used 33 vCPU-minutes."]}}